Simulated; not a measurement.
{"formula": "Sr2Ni4Ga3Sn", "space_group": "P-4m2", "property": "Mössbauer parameters", "of": {"nucleus": "119Sn"}, "method": {"name": "r²SCAN", "program": "dft", "known_error": "In our tests its isomer shifts missed 27 measured ones by 0.12 mm/s on average, and its splittings were typically a quarter off, and too large for tin(II)."}, "notes": ["The parameters are for atoms at rest. Velocities are for the γ ray of 23.87 keV. The splitting has the sign of eQVzz, for the excited level's tabulated quadrupole moment Q of −132 mb (Stone, IAEA, INDC(NDS)-0833, 2021).", "The isomer shift is against CaSnO₃ or SnO₂, from the density at the nucleus by a straight line that is fitted to the measured shifts of 27 sites. How well it ranks similar crystals hasn't been tested.", "Spin–orbit coupling is left out, which can move the gradients at and beside Sn. In our tests it moved some heavy elements' by next to nothing, and Bi's in Bi₂Se₃ by over half."], "values": {"sites": {"Sn": {"isomer_shift_mm_per_s": 1.79, "quadrupole_splitting_mm_per_s": 0.86, "Vzz_1e21_V_per_m2": -10.4, "asymmetry": 0, "Vzz_axis": "along c"}}}, "structure": {"cell": {"a": 4.31, "c": 9.876}, "sites": [["Sr", "2g", 0, 0.5, 0.2367], ["Ni", "1a", 0, 0, 0], ["Ni", "1b", 0.5, 0.5, 0], ["Ni", "2g", 0, 0.5, 0.6373], ["Ga", "1c", 0.5, 0.5, 0.5], ["Ga", "2g", 0, 0.5, 0.8886], ["Sn", "1d", 0, 0, 0.5]], "relaxed_in": "r²SCAN", "starting_structure": "a guess, made by putting other elements into a known structure and scaling its cell"}, "ground_state": {"method": "r²SCAN", "program": "dft", "energy_above_hull_meV_per_atom": 118, "magnetic_order": "none"}, "notes_on_the_results": {"notes": ["By Löwdin's projections, Sn's valence shell holds 1.30 s and 2.80 p electrons, of which the p orbital along the axis of Vzz holds 1.04 electrons, and the two across it 0.88 each on average. These counts move charge from anions to cations, so they compare only between sites with like neighbours, and to about 0.03 electron. In our tests an imbalance of under 0.2 electron followed the gradient poorly. In a few test crystals an s electron was worth about +3.6 mm/s of shift, and a p electron −0.4."]}, "run_times": {"this_property": ["r²SCAN single point with electric field gradients (10 atoms, 2,250 k-points): 36 s on 16 vCPUs (AMD EPYC).", "r²SCAN single point with electric field gradients (10 atoms, 1,024 k-points): 78 s on 4 vCPUs (AMD EPYC).", "r²SCAN single point (10 atoms, 486 k-points): 64 s on 4 vCPUs (AMD EPYC).", "Together these used 19 vCPU-minutes."]}}